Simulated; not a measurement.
{"step": "H2O* + I* → HI* + OH*", "face": "Pt(111)", "about": "Part of a network of reactions for the thermal atomic layer deposition of Pt on itself. The slab was cut from the crystal at rev-vdW-DF2's lattice (a = 3.954 Å), and is 6.8 Å thick, with its lowest 50% of atoms held. In rev-vdW-DF2's tests of this slab with Cl, CO and an adatom, a finer k-mesh than the energies' moved an energy of adsorption by up to 0.02 eV (1.5%), a wider cell (where the site was the same) by 0.03 eV (1.7%), and more held layers by 0.04 eV (2.7%), where the percentages are of those energies' mean size.", "method": "Plane-wave PAW DFT in our DFT code. rev-vdW-DF2 made the structures and vibrations, from starts that learned potentials proposed, and r²SCAN+rVV10, optB88-vdW and RPBE are single points on those structures. optB88-vdW is close kin to rev-vdW-DF2, so their agreement shows little, and RPBE has no dispersion, so it binds large fragments too weakly. A star marks what is adsorbed. Each fragment is alone in its cell on a clean face, where a film that grows is crowded and rough. Energies are electronic, with no zero-point energy unless they say so. The slab is Pt76, with its lowest 38 atoms held, in a cell of 1.29 nm² by 22.5 Å, with a dipole correction. Its k-mesh is 2×2 shifted for structures and 3×3 shifted for energies, which are extrapolated from a Gaussian smearing of 0.2 eV. Each energy had a search for lower electronic states. rev-vdW-DF2's also tested for a magnet, and the other methods have spin only where it found one. Wavenumbers are with the slab held still, so by the reduced mass the stretch of a bond to one of its atoms is too low, by up to about half where that atom is much the lighter. Reactants and products are each at their lowest found, and apart, from runs that aren't among those timed here. Atoms count as bonded within 1.22 times the sum of their covalent radii plus 0.1 Å, and hollows of different stacking aren't told apart.", "search": "The learned potential PET-MAD began 36 scans and 80 guesses with the bonds half made, and refined the lowest. DFT tried 1 of the lowest paths, and a lower one may exist. Moves between sites and conformers are taken to be faster than the step. One calculator jumped between all these structures, which is the likely cause of any warning on its trajectory's energy.", "known_errors": ["Against 15 barriers of small molecules on Ru, Rh, Ir and NiAl, derived from measurements (three are those of functionals that match molecular beams, one of them RPBE), the mean absolute error was 0.41 eV (46% of the mean size) in rev-vdW-DF2, 0.50 (55%) in r²SCAN+rVV10, 0.35 (39%) in optB88-vdW and 0.16 (18%) in RPBE. On average rev-vdW-DF2 put the 7 from the gas 0.56 eV (77%) too low, the 5 splittings on the surface 0.29 eV (31%) too low and the 3 recombinations 0.28 eV (22%) too high. In rev-vdW-DF2, 29 differences between them of over 0.2 eV (0.87 on average) were 58% off, and 86% had the right sign. So rev-vdW-DF2 missed our pass mark (0.2 eV and 25%, with differences under 50% off and 85% right in sign). RPBE met it. Trends between faces are barely tested. No measured case had a halogen, a precursor or a large ligand, or was on Mo or a silicide.", "A random 162 steps were searched again on PET-MAD alone, about three times as hard and from another seed. In rev-vdW-DF2 its top was over 0.1 eV lower (about 14% of a typical barrier) in 24, and that much higher in 11. Only 10 of the lower ones were converged saddles that lead to the products, and those were at most 0.5 eV lower.", "As a test of the program alone, VASP made r²SCAN+rVV10 single points on the same structures for 1099 steps of smaller fragments without spin. Its barriers differed from our DFT code's by a mean 0.004 eV (0.6% of their mean size), and by at most 0.03."], "outcome": "On the lowest proposed path DFT found no saddle, and its products relaxed straight back to the reactants. The path may rise further, so the barrier is a lower bound for it. The top is no stationary point: DFT relaxed it with its reacting coordinates held where PET-MAD's path was highest, and with springs on any other bond within the adsorbate that was about to part.", "reaction_energy_eV": {"rev-vdW-DF2": 2.19, "r²SCAN+rVV10": 2.33, "optB88-vdW": 2.12, "RPBE": 2.18, "range": "0.21 eV, 10% of their mean size (0.21 eV without RPBE)", "signs": "agree"}, "in_rev-vdW-DF2": {"apart": {"H2O*": "O to 1 Pt", "I*": "I to 3 Pt", "HI*": "I to 1 Pt", "OH*": "O to 2 Pt"}, "along_the_path": {"before": {"eV_against_the_top_on_the_structures_mesh": -2.09, "parting_O1–H2_Å": 0.98, "forming_H2–I4_Å": 3.31, "bonded": "I to 3 Pt"}, "top": {"eV_against_the_top_on_the_structures_mesh": 0.0, "parting_O1–H2_Å": 2.54, "forming_H2–I4_Å": 1.62, "bonded": "O to 1 Pt; I to 1 Pt"}}, "at_the_top": {"bonds_to_the_slab_Å": {"O1–Pt(s)": [2.0], "I4–Pt(s)": [2.68]}, "own_bonds_Å": {"O1–H3": 0.98, "H2–I4": 1.62}, "bader_charge_e": -0.07, "bader_charges_e": {"O1": -0.93, "H2": -0.02, "H3": 0.53, "I4": 0.34}, "work_function_eV": {"clean": 5.95, "with_it": 5.32}, "d_band_centre_of_the_bonded_atoms_when_clean_eV": -2.18, "largest_move_of_a_slab_atom_Å": 0.12, "wavenumbers_cm-1": "279i 152i 26 63 78 94 104 180 490 919 2228 3613", "structure_Å": "O1 0.00 0.00 2.09; H2 -1.86 -1.17 3.38; H3 0.37 0.87 2.33; I4 -3.01 -2.06 2.68; Pt(s) -0.14 0.01 0.10; Pt(s) -2.41 -1.71 0.09"}}, "notes": ["In optB88-vdW, RPBE the top lies below the reactants or the products, so the barrier is only the rise to the higher of those."], "run_times": ["a search for a fragment's poses with the learned potential PET-MAD (79 atoms): 161 s on 16 vCPUs (Intel Xeon).", "a search for a step's saddles with the learned potential PET-MAD (80 atoms): 1,469 s on 16 vCPUs (AMD EPYC).", "rev-vdW-DF2 search for a saddle and its ends in our DFT code, with the learned potential PET-MAD choosing the steps (80 atoms): 1,663 s on 16 vCPUs (Intel Xeon).", "rev-vdW-DF2 relaxation of a slab in our DFT code (76 atoms): 85 s on 16 vCPUs (Intel Xeon).", "rev-vdW-DF2 single point on a slab in our DFT code, with a search for lower electronic states, 3 runs (76 to 80 atoms): 46 to 1,447 s each on 16 vCPUs (AMD EPYC, Intel Xeon).", "r²SCAN+rVV10 single point on a slab in our DFT code, with a search for lower electronic states, 2 runs (76 to 80 atoms): 208 to 523 s each on 16 vCPUs (AMD EPYC).", "optB88-vdW single point on a slab in our DFT code, with a search for lower electronic states, 2 runs (76 to 80 atoms): 71 to 134 s each on 16 vCPUs (AMD EPYC).", "RPBE single point on a slab in our DFT code, with a search for lower electronic states, 2 runs (76 to 80 atoms): 78 to 122 s each on 16 vCPUs (AMD EPYC).", "rev-vdW-DF2 force constants of an adsorbate by finite differences in our DFT code (80 atoms): 560 s on 16 vCPUs (AMD EPYC)."]}